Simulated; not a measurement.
{"formula": "Rb3Tl2I5", "space_group": "C2/m", "property": "point defect", "of": {"defect": "Pb on Tl's site"}, "method": {"name": "HSE06 supercell at one k-point, with the atoms held where r²SCAN+rVV10 left them after a search in PBEsol, and corrected for its size", "program": "VASP 6.6.1, with our DFT code for the band gap and the permittivities, and pydefect 0.10.1 for the correction"}, "notes": ["Charges from +1 to −3 were calculated, in a supercell of 50 atoms whose images lie 12.4 Å apart. There, at one mean-value k-point, away from Γ, VASP relaxed 22 defect structures with PBEsol, and then, with r²SCAN+rVV10, the best at each charge that the defect held. A relaxation stops, often at its first step in the second functional, once it is predicted to gain under 4 meV more in the first or 8 meV in the second, and that gain is counted. One that runs out of steps may have up to 50 meV left. The size correction (after Kumagai and Oba) uses a static permittivity of 6.9 to 8.9 by axis.", "Each charge's spin was chosen at a k-point that splits degenerate levels, and in PBEsol unless another came close there, so a higher one may be the true one. Only the nearest neighbours are listed, so longer bonds may be left out.", "The remaining notes are on the crystal's structure and ground state.", "Without spin–orbit coupling, the gap in r²SCAN+rVV10 of a halide of Tl or Pb is typically about 10% too narrow.", "With spin–orbit coupling a gap in r²SCAN+rVV10 is usually too narrow, so it needn't be nearer the real one than the gap without."], "caution": "Some of these results are doubtful; see the notes after them.", "values": {"host_band_gap_eV": 3.81, "stable_charges": [1, 0, -1, -2], "transition_levels": [{"charges": "+1/0", "above_valence_band_eV": 2.97, "below_conduction_band_eV": 0.83}, {"charges": "0/-1", "above_valence_band_eV": 3.05, "below_conduction_band_eV": 0.75}, {"charges": "-1/-2", "above_valence_band_eV": 3.65, "below_conduction_band_eV": 0.16}]}, "structure": {"cell": {"a": 16.777, "b": 5.072, "c": 12.377, "beta": 119.38}, "sites": [["Rb", "2a", 0, 0, 0], ["Rb", "4i", 0.2038, 0, 0.7958], ["Tl", "4i", 0.4021, 0, 0.5961], ["I", "2c", 0, 0, 0.5], ["I", "4i", 0.1962, 0, 0.3111], ["I", "4i", 0.402, 0, 0.1075]], "relaxed_in": "r²SCAN+rVV10", "starting_structure": "a calculated one from the Alexandria database"}, "ground_state": {"method": "r²SCAN+rVV10", "program": "our DFT code", "energy_above_hull_meV_per_atom": 13, "magnetic_order": "none"}, "notes_on_the_results": {"notes": ["VASP then ran HSE06 on five of the defect's structures and on the perfect cell, with the atoms held. Those are the states that were stable in r²SCAN or might become so, and the hybrid hasn't tested any other charge. The valence-band top is the perfect cell's highest level, moved by r²SCAN's step from its k-point to the true top, and the gap of 3.8 eV is HSE06's by our DFT code. These values leave out spin–orbit coupling, which narrows the ground state's gap by 0.44 eV.", "As the Fermi level rises through the gap, the defect's charge goes from +1 to 0, then −1, then −2. (+1/0) lies 2.97 eV above the valence-band top and 0.83 eV below the conduction-band bottom. (0/−1) lies 3.05 eV above the valence-band top and 0.75 eV below the conduction-band bottom. (−1/−2) lies 3.65 eV above the valence-band top and 0.16 eV below the conduction-band bottom.", "Counting from the valence-band top, the study from r²SCAN+rVV10's energies, in the same gap, has (+1/0) at 2.88 eV; (0/−1) at 2.94 eV; (−1/−2) at 3.64 eV.", "At a charge of +1, it has 6 I at 3.24 to 3.29 Å, where Tl had 6 I at 3.52 Å. At a charge of 0, with one unpaired electron and 79% of the atoms' spin on one Pb, it has 6 I at 3.31 to 3.87 Å, where Tl had 6 I at 3.52 Å. At a charge of −1, with two unpaired electrons and 68% of the atoms' spin on one Pb, it has 2 I at 3.24 Å and 1 Tl at 3.28 Å, where Tl had 6 I at 3.52 Å (of which 4 I are now 4.17 to 4.75 Å away), and lies 1.5 Å off the site. At a charge of −2, with one unpaired electron and 70% of the atoms' spin on one Pb, it has 1 I at 3.04 Å and 2 Tl at 3.28 to 3.31 Å, where Tl had 6 I at 3.52 Å (of which 5 I are now 4.10 to 5.10 Å away), and lies 1.5 Å off the site, and one I atom has moved 1.1 Å away from the defect's site.", "At a charge of −3 at least one starting structure didn't settle, or rearranged the whole cell, and is left out. Spin–orbit coupling is left out, and could move a level in the 6p shell of Pb by half an eV or more, though hardly one in its 6s shell. That near the conduction-band bottom, and at so high a charge, (−1/−2) may not lie in the gap at all, given the error of the correction for the cell's size.", "The charge 0 is stable by only 0.04 eV, which is within this method's error, so it may not be stable at all. In the study in r²SCAN, the last electron at a charge of −2 is bound hardly more deeply, if at all, than one that traps itself in the perfect crystal, which gains 0.31 eV with its self-interaction avoided. So it may belong or pass to the host, and that charge may not be stable. In such a compound of Tl, HSE06's gap may be too wide as well as too narrow, and the levels' depths err with it."], "on_the_method": {"known_error": "Twenty donors' levels were 0.13 eV from measured ones on average, but the eight deeper than 0.1 eV were 0.3 off and the worst 1.2."}}, "run_times": {"this_property": ["Our DFT code, r²SCAN single point, 2 runs (10 atoms): 10 s (20 k-points) and 22 s (108 k-points) on 4 vCPUs (Intel Xeon).", "Our DFT code, r²SCAN single point with band energies (10 atoms, 20 k-points, bands at 62 k-points): 12 s on 16 vCPUs (Intel Xeon).", "Our DFT code, r²SCAN single point with band energies, 2 runs (10 atoms): 16 s (54 k-points, bands at 4 k-points) and 44 s (20 k-points, bands at 44 k-points) on 4 vCPUs (Intel Xeon).", "Our DFT code, HSE06 single point with band energies (10 atoms, 16 k-points, bands at 4 k-points): 77 s on 16 vCPUs (AMD EPYC).", "Our DFT code, r²SCAN DFPT Γ-point phonons, permittivity and Born charges with their ground state (10 atoms, 20 k-points, further k-points of its own for the field's response): 71 s on 16 vCPUs (Intel Xeon).", "pydefect, finite-size charge corrections, 27 runs: 1 to 4 s each on 4 vCPUs, summing to 58 s.", "Its runs, timed or not, include those on the perfect crystal, and the semilocal search for the defect's structures."]}}